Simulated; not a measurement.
{"formula": "Sr2ScF7", "space_group": "P2_1/c", "property": "relaxed structure and formation energy", "method": {"name": "r²SCAN", "program": "dft", "known_error": "On oxides and halides in our tests, it missed measured formation enthalpies by 0.07 eV per atom and volumes by 1% on average. Its competing phases and elements may have used any of our builds. Put on one zero, their energies agreed within 0.13 meV per atom in nine of ten, but about one magnetic run in fifty ended in another state."}, "notes": ["A learned potential took the relaxation's first steps, and DFT finished it. No distortion of lower symmetry was looked for, except any that an order of spins or orbitals brings, so the crystal may be unstable against one.", "The hull is built from a list of measured and predicted phases of these elements, in the same method. Most of those were relaxed by a learned potential and then loosely by DFT, which in a few left the potential's cell as it was.", "In our tests the cohesive energies of 22 transition metals missed by 0.4 eV per atom on average, and a compound carries its elements' errors in proportion.", "A label such as Sr1 counts that element's sites, in the structure's order.", "The formation energy is relative to fcc Sr (ferromagnetic in r²SCAN, unlike the real metal; the moments lower that metal by about 8 meV per Sr atom), hcp Sc (ferromagnetic in r²SCAN, unlike the real metal; the moments lower that metal by about 40 meV per Sc atom) and F₂ molecules.", "Our list of phases has no other structure of this formula, so none was compared.", "The gap of a halide in r²SCAN is typically 25 to 35% too narrow, by our tests."], "values": {"formation_energy_eV_per_atom": -4.275, "energy_above_hull_meV_per_atom": 0, "cohesive_energy_eV_per_atom": 5.65, "band_gap_eV": 7.18, "gap_is_direct": false, "least_direct_gap_eV": 7.2, "density_g_per_cm3": 4.31, "volume_Å3_per_atom": 13.61, "magnetic_order": "none", "dimensions_of_bonding": 3, "is_polar": false, "nearest_neighbours_Å": {"Sc–F": 2.04, "Sr–F": 2.44}, "neighbours": {"Sr1 and Sr2": "10 F (9 at 2.44 to 2.64 and 1 at 3.19 to 3.20 Å) [more F from 3.72 Å]", "Sc": "7 F at 2.04 to 2.14 Å", "F1, F2, F6 and F7": "1 Sc at 2.09 to 2.14 Å and 3 Sr at 2.49 to 2.64 Å", "F3 and F4": "1 Sc at 2.04 Å and 3 Sr (2 at 2.57 to 2.62 and 1 at 3.19 to 3.20 Å)", "F5": "1 Sc at 2.07 Å and 2 Sr at 2.44 and 2.45 Å"}, "shortest_distances_of_other_pairs_Å": {"Sr–Sc": 3.6, "Sr–Sr": 3.9}, "lowest_mixture_of_other_formulas": [{"formula": "SrF2", "space_group": "Fm-3m", "share_of_atoms": 0.6, "formation_energy_eV_per_atom": -4.24, "structure_is_from": "the Materials Project"}, {"formula": "ScF3", "space_group": "Pm-3m", "share_of_atoms": 0.4, "formation_energy_eV_per_atom": -4.256, "structure_is_from": "the Materials Project"}], "energy_above_that_mixture_meV_per_atom": -28}, "structure": {"cell": {"a": 5.426, "b": 12.186, "c": 8.233, "beta": 90.52}, "sites": [["Sr", "4e", 0.2369, 0.0618, 0.3238], ["Sr", "4e", 0.2366, 0.7204, 0.4469], ["Sc", "4e", 0.2791, 0.1257, 0.7854], ["F", "4e", 0.0156, 0.2457, 0.3048], ["F", "4e", 0.0166, 0.1048, 0.5918], ["F", "4e", 0.2029, 0.5381, 0.2893], ["F", "4e", 0.2067, 0.138, 0.0275], ["F", "4e", 0.3808, 0.574, 0.6279], ["F", "4e", 0.4905, 0.2309, 0.2963], ["F", "4e", 0.4908, 0.1051, 0.5762]], "relaxed_in": "r²SCAN", "before_relaxation": {"source": "a calculated one from the Materials Project", "space_group": "P2_1/c", "cell": {"a": 5.426, "b": 12.2, "c": 8.238, "beta": 90.52}, "sites": [["Sr", "4e", 0.2367, 0.0622, 0.3237], ["Sr", "4e", 0.2374, 0.7206, 0.4468], ["Sc", "4e", 0.2783, 0.1254, 0.7853], ["F", "4e", 0.0143, 0.246, 0.3048], ["F", "4e", 0.0153, 0.1045, 0.5913], ["F", "4e", 0.2038, 0.5389, 0.2883], ["F", "4e", 0.2058, 0.1382, 0.0284], ["F", "4e", 0.38, 0.5736, 0.6274], ["F", "4e", 0.4899, 0.231, 0.2966], ["F", "4e", 0.4906, 0.1051, 0.576]]}}, "notes_on_the_results": {"notes": ["Through its 10 F, each Sr shares faces with 2 Sr and 1 Sc, edges with 5 Sr and 3 Sc, and corners with 3 Sr and 1 Sc. Through its 7 F, Sc shares faces with 2 Sr, edges with 6 Sr, and corners with 2 Sr.", "The relaxed crystal is itself among the listed phases, one from the Materials Project, and the Materials Project or the COD lists a sample in its space group.", "No moments survive from a start with parallel spins.", "The band gap is indirect, from Γ to the zone-boundary point k = (0.5, 0, 0). The least direct gap lies at the zone-boundary point k = (0.5, 0, 0). Here k is in the reciprocal axes of the conventional cell."]}, "run_times": {"relaxation_and_ground_state": ["The learned potential PET-MAD, first guess at the structure, which DFT may not use (40 atoms): 14 s on 4 vCPUs (AMD EPYC).", "r²SCAN single point, 2 runs (40 atoms): 14 s (24 k-points, spin-polarised) and 22 s (84 k-points) on 16 vCPUs (AMD EPYC).", "r²SCAN relaxation (40 atoms, 24 k-points, 5 steps): 13 s on 16 vCPUs (AMD EPYC).", "r²SCAN single point with band energies, 2 runs (40 atoms, 24 k-points): 13 s (bands at 12 k-points) and 29 s (bands at 75 k-points) on 16 vCPUs (AMD EPYC).", "Together these used 25 vCPU-minutes."]}}